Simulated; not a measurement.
{"formula": "PdAg2Zn6", "space_group": "P-62m", "property": "relaxed structure and formation energy", "method": {"name": "r²SCAN", "program": "dft", "known_error": "On alloys and other crystals with few anions or none in our tests, it missed measured formation enthalpies by 0.05 eV per atom and volumes by 1.5% on average. Its competing phases and elements may have used any of our builds. Put on one zero, their energies agreed within 0.13 meV per atom in nine of ten, but about one magnetic run in fifty ended in another state."}, "notes": ["A learned potential took the relaxation's first steps, and DFT finished it. No distortion of lower symmetry was looked for, except any that an order of spins or orbitals brings, so the crystal may be unstable against one.", "The hull is built from a list of measured and predicted phases of these elements, in the same method. Most of those were relaxed by a learned potential and then loosely by DFT, which in a few left the potential's cell as it was.", "In our tests the cohesive energies of 22 transition metals missed by 0.4 eV per atom on average, and a compound carries its elements' errors in proportion.", "The states at the Fermi level are averaged over about 0.1 eV.", "A label such as Zn1 counts that element's sites, in the structure's order.", "The formation energy is relative to fcc Pd (ferromagnetic in r²SCAN, unlike the real metal; the moments lower that metal by about 10 meV per Pd atom), fcc Ag and hcp Zn.", "Our list of phases has no other structure of this formula, so none was compared."], "structure": {"cell": {"a": 7.47, "c": 2.792}, "sites": [["Pd", "1a", 0, 0, 0], ["Ag", "2d", "1/3", "2/3", 0.5], ["Zn", "3f", 0.3577, 0, 0], ["Zn", "3g", 0.7042, 0, 0.5]], "relaxed_in": "r²SCAN", "before_relaxation": {"source": "a calculated one from the Alexandria database", "space_group": "P-62m", "cell": {"a": 7.591, "c": 2.827}, "sites": [["Pd", "1a", 0, 0, 0], ["Ag", "2d", "1/3", "2/3", 0.5], ["Zn", "3f", 0.3584, 0, 0], ["Zn", "3g", 0.7056, 0, 0.5]]}}, "values": {"formation_energy_eV_per_atom": -0.112, "energy_above_hull_meV_per_atom": 86, "cohesive_energy_eV_per_atom": 2.19, "band_gap_eV": 0.0, "states_at_fermi_level_per_eV_per_atom": 0.34, "unenhanced_sommerfeld_coefficient_mJ_per_K2_per_mol_of_atoms": 0.81, "density_g_per_cm3": 8.79, "volume_Å3_per_atom": 14.99, "magnetic_order": "none", "dimensions_of_bonding": 3, "is_polar": false, "nearest_neighbours_Å": {"Pd–Zn": 2.61, "Ag–Zn": 2.64}, "neighbours": {"Pd": "9 Zn (6 at 2.61 and 3 at 2.67 Å) and 2 Pd at 2.79 Å", "Ag": "9 Zn (3 at 2.64 and 6 at 2.78 Å) and 2 Ag at 2.79 Å", "Zn1": "1 Pd at 2.67 Å, 4 Ag at 2.78 Å and 8 Zn (2 at 2.79, 4 at 2.84 and 2 at 2.94 Å)", "Zn2": "2 Pd at 2.61 Å, 2 Ag at 2.64 Å and 8 Zn (2 at 2.79, 4 at 2.84 and 2 at 2.94 Å) [anticuboctahedron]"}, "lowest_mixture_of_other_formulas": [{"formula": "Ag6Zn7", "space_group": "R-3m", "share_of_atoms": 0.481, "formation_energy_eV_per_atom": -0.052, "structure_is_from": "Alexandria"}, {"formula": "PdZn3", "space_group": "I4/mmm", "share_of_atoms": 0.326, "formation_energy_eV_per_atom": -0.376, "structure_is_from": "the Materials Project"}, {"formula": "Pd2Zn11", "space_group": "I-43m", "share_of_atoms": 0.193, "formation_energy_eV_per_atom": -0.261, "structure_is_by_analogy": true}], "energy_above_that_mixture_meV_per_atom": 86}, "notes_on_the_results": {"notes": ["No lower state came from starting with parallel or opposed spins."]}, "run_times": {"relaxation_and_ground_state": ["The learned potential PET-MAD, first guess at the structure, which DFT may not use (9 atoms): 11 s on 4 vCPUs (Intel Xeon).", "r²SCAN single point, 10 runs: from 8 s (9 atoms, 325 k-points, light settings) to 42 s (18 atoms, 175 k-points, spin-polarised, light settings) on 4 vCPUs (AMD EPYC), summing to 2.8 min.", "r²SCAN single point, 2 runs (18 atoms, spin-polarised, light settings): 28 s (234 k-points) and 38 s (324 k-points) on 16 vCPUs (AMD EPYC).", "r²SCAN relaxation (9 atoms, 325 k-points, 6 steps): 23 s on 4 vCPUs (AMD EPYC).", "r²SCAN relaxation (9 atoms, 882 k-points, 8 steps): 23 s on 16 vCPUs (AMD EPYC).", "r²SCAN single point with band energies (9 atoms, 378 k-points, bands at 164 k-points): 13 s on 16 vCPUs (AMD EPYC).", "Together these used 41 vCPU-minutes."]}}